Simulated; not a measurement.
{"formula": "Ca6Ag5In", "space_group": "Cmmm", "property": "optical response and colour of a metal", "method": {"name": "r²SCAN", "program": "dft", "known_error": "In our tests on 21 metals, its reflectance near 633 nm missed the measured one by 4 percentage points in the median, but by 19 to 28 in copper, TiN and AuAl₂, and in an earlier test by 38 in VN."}, "notes": ["The spectrum is that of independent particles, without local fields or spin–orbit coupling. The free electrons' damping isn't calculated, but taken as 0.1 eV. The transitions between bands are smeared by 0.1 eV, and their lifetimes, which would smooth peaks and dips, are left out.", "A reflectance is a flat surface's at normal incidence, and the colour is that of its mirror reflection in daylight. They and ε are means over polarisations. The film is free-standing and has that mean ε, and the sunlight is AM1.5G. The sphere is far smaller than the wavelength, and a value for a range is a mean over photon energy.", "r²SCAN puts the filled d bands of Ag too high, so any transitions from them begin too low, in a true metal by some tenths of an eV.", "The lowest plasmon is taken as the first energy at which ε₁ rises through zero with an ε₂ under 2, or under 5 if that zero is sharp. The strongest peak of energy loss can lie far higher. Over 8 eV ε₁ often grazes zero, so the plasmon can be many eV wide, and another zero could have counted. Its energy hasn't been tested against measurement."], "structure": {"cell": {"a": 5.259, "b": 15.754, "c": 7.428}, "sites": [["Ca", "4k", 0, 0, 0.2454], ["Ca", "8n", 0, 0.331, 0.2514], ["Ag", "2b", 0.5, 0, 0], ["Ag", "4i", 0, 0.167, 0], ["Ag", "4j", 0, 0.1599, 0.5], ["In", "2c", 0.5, 0, 0.5]], "relaxed_in": "r²SCAN", "starting_structure": "a calculated one from the Alexandria database"}, "values": {"unscreened_plasma_energy_of_free_electrons_eV": 4.53, "least_unscreened_plasma_energy_over_polarisations_eV": 3.97, "polarisation_of_plasmon_and_onset": "along c", "lowest_plasmon_eV": 10.21, "interband_onset_eV": null, "reflectance_percent": {"450 nm": 42, "550 nm": 60, "633 nm": 66, "650 nm": 68}, "permittivity_at_633_nm": {"ε1": -7.0, "ε2": 6.2}, "interband_ε2": {"0.5 eV": 96, "0.75 eV": 39, "1 eV": 14, "1.25 eV": 7.3, "1.5 eV": 5.9, "2 eV": 5.8, "3 eV": 5.4, "5 eV": 3.2}, "plasmonic_quality_−ε1/ε2_at_633_nm": 1.1, "colour_CIELAB": {"L*": 81, "a*": 1, "b*": 16, "C*": 16}, "sunlight_absorbed_by_an_opaque_piece_percent": 29, "daylight_through_a_10_nm_film_percent": 54, "width_of_hyperbolic_range_eV": 0.0, "absorption_of_a_small_sphere_in_water_um2_per_um3": {"400 to 700 nm": 44, "700 to 1350 nm": 5.7}, "mean_interband_ε2_from_800_to_2500_nm": 25}, "ground_state": {"method": "r²SCAN", "program": "dft", "energy_above_hull_meV_per_atom": 31, "magnetic_order": "none"}, "notes_on_the_results": {"notes": ["The free electrons' plasma energy is 4.53 eV (4.2 along a, 4.0 along b and 5.3 along c). The plasmon is given for light polarised along c, where the crystal conducts best. That polarisation's ε₁ first rises through zero at 4.12 eV, but with an ε₂ of 3.3 that is too damped to count as a plasmon. With such a loss a zero counts only if its width is under a fifth of its energy, and this one's width is 2.07 eV. The lowest zero that is sharp, or has little loss, is the plasmon at 10.21 eV. By axis, the lowest plasmons are: 7.14 eV (a zero at 4.18 eV is too damped) along a, none under 8 eV (a zero at 4.14 eV is too damped) along b and none under 8 eV (a zero at 4.12 eV is too damped) along c.", "Up to 8 eV, the mean ε₂ of the transitions between bands has a local peak of 4.4 at 4.5 eV. For light polarised along c, the ε₂ of the transitions between bands is already over 1 at 0.3 eV, the lowest energy that is looked at, so no onset is given. A clear window, in which it stays under 1 just above the plasmon, is looked for only where the plasmon lies under 5 eV.", "At 633 nm, depending on the polarisation, it reflects 69% along a, 68% along b and 61% along c, a contrast of 7 points by the unrounded values.", "Between 0.5 and 5 eV, a small sphere of it in water absorbs with its most prominent peak at 3.68 eV, where its cross-section for each volume is 82 μm² per μm³ and ε is −1.3 + 3.4i for the polarisation that absorbs most. The sphere's plasmon needs ε₁ near −3.5 and a small ε₂.", "From 4.30 eV to 4.47 eV, ε₁ is negative for one polarisation and positive for another, and that is the widest of several such stretches. But to count as hyperbolic it has to be larger in size than ε₂ in both, and no such range is 0.05 eV wide. Within that stretch it comes nearest at 4.43 eV, where ε is −0.13 + 4.2i along a, −0.20 + 4.3i along b and 0.22 + 4.5i along c."]}, "run_times": {"this_property": ["r²SCAN single point with independent-particle optics (12 atoms, 192 k-points, 96-point k-mesh for the optics, 201 bands, k·p interpolation between the k-points): 2.5 min on 4 vCPUs (AMD EPYC)."]}}